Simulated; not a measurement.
{"formula": "Hg2Ni2SF6", "space_group": "Fd-3m", "property": "electric field gradients and quadrupole couplings", "method": {"name": "r²SCAN+U (U = 2.4 eV on Ni)", "program": "our DFT code", "known_error": "These runs use our DFT code's usual PAW data, as the ground state did."}, "notes": ["The gradients are for atoms at rest. Vzz is the tensor's principal value of largest size. A coupling is the size of eQVzz/h, for the isotope's tabulated quadrupole moment Q (Stone, IAEA, INDC(NDS)-0833, 2021).", "Spin–orbit coupling is left out, which can move the gradients at and beside Hg. In our tests it moved some heavy elements' by next to nothing, and Bi's in Bi₂Se₃ by over half.", "We haven't compared a gradient at Hg with measurement, so the known error doesn't cover it.", "The remaining notes are on the crystal's structure and ground state.", "In our tests on five chlorides and bromides, the gap in r²SCAN with a U was up to 1.5 eV too narrow. We have tested no fluoride, whose gap may be several eV too narrow.", "r²SCAN+U can choose the wrong magnetic order, or give one to a crystal that really has none."], "structure": {"origin_choice": 2, "cell": {"a": 10.731}, "sites": [["Hg", "16c", 0, 0, 0], ["Ni", "16d", 0.5, 0.5, 0.5], ["S", "8a", 0.125, 0.125, 0.125], ["F", "48f", 0.4309, 0.125, 0.125]], "relaxed_in": "r²SCAN+U (U = 2.4 eV on Ni)", "starting_structure": "a calculated one from the Materials Project"}, "values": {"sites": {"Hg": {"Vzz_1e21_V_per_m2": -55.0, "asymmetry": 0.0, "Vzz_axis": "along ⟨111⟩ (towards a neighbouring S)", "isotope": "201Hg", "quadrupole_coupling_size_MHz": 514, "highest_NQR_line_MHz": 257}, "Ni": {"Vzz_1e21_V_per_m2": 0.101, "asymmetry": 0.49, "isotope": "61Ni", "quadrupole_coupling_size_MHz": 0.397, "highest_NQR_line_MHz": 0.206}, "S": {"Vzz_1e21_V_per_m2": 0.0}, "F": {"Vzz_1e21_V_per_m2": 6.68, "asymmetry": 0.29}}}, "ground_state": {"method": "r²SCAN+U", "program": "our DFT code", "energy_above_hull_meV_per_atom": 0, "magnetic_order": "antiferromagnetic"}, "notes_on_the_results": {"notes": ["Among the atoms of Hg, Vzz lies along 4 different directions.", "The gradient at Ni is less sure than the known error says. In our repeats of gradients over 0.3 × 10²¹ V/m² that passed our other checks, our DFT code's and VASP's sizes differed by over a quarter at 17 of 48 sites of Ni, against 4% of the sites of most other elements.", "The gradients are those of the magnetic state, whose order, uneven filling of the orbitals or slight distortion can give a site a gradient or an asymmetry that the structure's symmetry forbids. Where it makes a site's atoms differ, the largest is given. Vzz runs from +6.47 to +6.68 at F. An NQR line leaves out the hyperfine field of that order, which would split it."]}, "run_times": {"this_property": ["Our DFT code, r²SCAN+U single point with electric field gradients (22 atoms, 5×5×5 k-mesh, spin-polarised): 88 s on 4 vCPUs (Intel Xeon)."]}}